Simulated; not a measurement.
{"material": "amorphous Ti₀.₈Hf₀.₂O₁.₂₂N₀.₅₂ on Si", "family": "amorphous insulators on silicon, germanium and other cubic channels", "design": {"channel": "Si", "host": "Ti", "guest": "Hf", "share": 0.2, "nitrogen": 0.3}, "what": "one cell of amorphous Ti₀.₈Hf₀.₂O₁.₂₂N₀.₅₂", "formula": "Hf8Ti31N20O48", "method": "Quenched from the melt with the learned potential PET-MAD, which also gave the vibrations, and relaxed with its cell in r²SCAN (our DFT code). The gap with vibrations is from one snapshot, so its difference from the gap at rest is noisy. A gap is at Γ. It passes over one filled level for every 20 anions, and up to as many empty ones that are spread over fewer than ten atoms. Our DFT code is version 0.2.0, and VASP is version 6.6.1, in our patched build r10. PET-MAD gives forces in two ways, as the gradient of its energy and by a quicker direct prediction, which needn't agree with it. This cell was quenched with the gradient, and the glasses in the method's own check against measurements with the direct forces. The optical permittivity is from r²SCAN in VASP.", "check_against_measurements": {"summary": "This method failed its check, against internal photoemission from one group on 12 channels and photoemission from seven groups on silicon. Between channels, a change in the insulator's conduction edge over the channel's valence edge was 0.68 eV off (root mean square), where 0.5 was allowed and predicting no change gives 0.70. A change of insulator was 0.69 eV off for electrons, against 0.64, and 0.87 for holes, against 0.92. Without silica, both were about twice as far off as predicting no change. Against internal photoemission, the conduction edges of insulators other than silica lay 0.5 eV too low on silicon, on average, and 0.5 eV too high on germanium. Barriers for holes were 0.7 eV too high on average, and Al₂O₃'s and HfO₂'s on silicon 0.9 to 2.3 eV too high. Nine of the alloy channels weren't compared, SiGe among them. The channel's gap, which the barrier for electrons subtracts, is unchecked, as are the density, the permittivity and the bonds.", "properties": {}}, "caveats": ["By our own rule, a cell is partly crystallised if its cations' strongest Bragg peak is over half a perfect crystal's. Glassy ones have 0.15 to 0.4 of it, and some lie between.", "The hybrid's gaps of these glasses can miss those of real films by about 2 eV either way. Silica's is 9.9 eV against a measured 8.9 (Afanas'ev and Stesmans, 2000)."], "quench_ps": 14.4, "partly_crystallised": false, "density_g_cm3": 4.894, "optical_permittivity_zz": 6.067, "gap_ev": {"r2scan": 2.281, "hse06": 3.202, "dielectric_dependent_pbe0": 3.272, "dielectric_dependent_pbe0_with_vibrations": 3.103}, "cations": {"Hf": {"anions_around": 6.25, "median_bond_angstrom": 2.126}, "Ti": {"anions_around": 5.323, "median_bond_angstrom": 1.939}}, "largest_force_left_ev_angstrom": 0.015, "structure_from_learned_potential": {"lattice_angstrom": [[11.02, 0.0, 0.0], [0.0, 11.02, 0.0], [0.0, 0.0, 11.02]], "sites_fractional": [["Hf", 0.729, 0.9434, 0.1912], ["O", 0.9142, 0.8921, 0.8776], ["O", 0.8973, 0.185, 0.2823], ["Ti", 0.7795, 0.8968, 0.497], ["Ti", 0.3912, 0.8456, 0.2616], ["O", 0.2094, 0.0026, 0.8593], ["N", 0.2685, 0.7646, 0.1796], ["Ti", 0.9835, 0.9892, 0.0614], ["O", 0.3336, 0.647, 0.534], ["O", 0.9762, 0.2359, 0.4982], ["O", 0.8845, 0.4084, 0.7872], ["O", 0.0512, 0.1201, 0.6949], ["O", 0.104, 0.651, 0.5706], ["N", 0.0702, 0.7164, 0.3242], ["Ti", 0.1142, 0.7135, 0.1497], ["Hf", 0.5987, 0.6722, 0.3096], ["Ti", 0.368, 0.0418, 0.8723], ["O", 0.4188, 0.4192, 0.0718], ["Hf", 0.0828, 0.8546, 0.4884], ["Ti", 0.7917, 0.23, 0.1348], ["O", 0.0825, 0.0616, 0.1638], ["Hf", 0.3722, 0.6178, 0.1088], ["Ti", 0.3869, 0.502, 0.4338], ["Ti", 0.7692, 0.9029, 0.772], ["O", 0.1579, 0.2186, 0.3507], ["O", 0.4716, 0.7895, 0.4012], ["O", 0.2676, 0.5575, 0.8072], ["Ti", 0.7974, 0.5326, 0.1576], ["N", 0.1021, 0.4194, 0.6603], ["O", 0.3958, 0.3272, 0.8262], ["N", 0.5332, 0.6317, 0.7049], ["N", 0.2128, 0.4601, 0.4442], ["Ti", 0.4532, 0.5463, 0.8244], ["Ti", 0.0645, 0.9762, 0.7817], ["O", 0.9114, 0.9026, 0.2198], ["Ti", 0.1348, 0.3216, 0.5197], ["O", 0.5615, 0.5833, 0.4723], ["N", 0.642, 0.0135, 0.7735], ["N", 0.1879, 0.9805, 0.392], ["Ti", 0.9699, 0.2527, 0.8688], ["Hf", 0.88, 0.7193, 0.9617], ["O", 0.8409, 0.1915, 0.7328], ["Hf", 0.5687, 0.8037, 0.9851], ["Ti", 0.8831, 0.3344, 0.3777], ["Ti", 0.4729, 0.7253, 0.5693], ["Ti", 0.5117, 0.1195, 0.148], ["O", 0.5859, 0.9812, 0.0772], ["Ti", 0.9133, 0.1084, 0.5968], ["N", 0.5759, 0.2782, 0.6202], ["N", 0.508, 0.7619, 0.1667], ["Ti", 0.6765, 0.1758, 0.732], ["Ti", 0.0821, 0.5737, 0.4256], ["Ti", 0.0511, 0.0913, 0.3269], ["O", 0.0222, 0.6128, 0.8983], ["Ti", 0.5382, 0.9832, 0.63], ["O", 0.7429, 0.7972, 0.0771], ["N", 0.8551, 0.2884, 0.989], ["O", 0.047, 0.8276, 0.0431], ["O", 0.4269, 0.1019, 0.7237], ["O", 0.6493, 0.0989, 0.2709], ["N", 0.7117, 0.7572, 0.8498], ["N", 0.727, 0.3332, 0.4301], ["N", 0.7207, 0.0677, 0.5407], ["N", 0.6725, 0.8225, 0.6143], ["N", 0.9551, 0.4705, 0.4648], ["O", 0.0956, 0.3508, 0.917], ["N", 0.4579, 0.6548, 0.9487], ["O", 0.4389, 0.9065, 0.9066], ["O", 0.1894, 0.5685, 0.0704], ["Ti", 0.507, 0.313, 0.9613], ["N", 0.7154, 0.8404, 0.3488], ["O", 0.5855, 0.4544, 0.8869], ["Ti", 0.8897, 0.7525, 0.3016], ["O", 0.4257, 0.868, 0.6403], ["O", 0.8263, 0.0675, 0.0862], ["O", 0.8899, 0.9468, 0.6593], ["O", 0.6459, 0.2477, 0.8741], ["O", 0.9593, 0.0019, 0.4549], ["O", 0.4221, 0.2285, 0.2567], ["O", 0.4705, 0.0727, 0.486], ["O", 0.7804, 0.6217, 0.3117], ["O", 0.7437, 0.5018, 0.6251], ["O", 0.6278, 0.5141, 0.1972], ["O", 0.9288, 0.6549, 0.1433], ["O", 0.427, 0.153, 0.9966], ["Ti", 0.5015, 0.3882, 0.2208], ["Ti", 0.9248, 0.5081, 0.6489], ["O", 0.0054, 0.0987, 0.9282], ["N", 0.4143, 0.5453, 0.2767], ["O", 0.3991, 0.0115, 0.2413], ["N", 0.6129, 0.2749, 0.1139], ["Ti", 0.2238, 0.5353, 0.6392], ["O", 0.3784, 0.4415, 0.6225], ["Ti", 0.1398, 0.5101, 0.9153], ["Ti", 0.4069, 0.2779, 0.6673], ["Ti", 0.7016, 0.6703, 0.6992], ["Hf", 0.3139, 0.1173, 0.3849], ["N", 0.7888, 0.5464, 0.9887], ["O", 0.9082, 0.7805, 0.4732], ["O", 0.1224, 0.8823, 0.6613], ["O", 0.8842, 0.6532, 0.7045], ["Hf", 0.6187, 0.1739, 0.4367], ["O", 0.4941, 0.368, 0.4097], ["O", 0.8565, 0.3884, 0.2104], ["Ti", 0.6289, 0.4245, 0.5324], ["Ti", 0.7592, 0.4086, 0.9015], ["O", 0.2808, 0.2287, 0.5497]]}, "structure_after_r2scan": {"lattice_angstrom": [[10.928, 0.006, 0.053], [0.006, 10.997, -0.085], [0.053, -0.085, 11.181]], "sites_fractional": [["Hf", 0.7318, 0.9523, 0.1962], ["O", 0.9157, 0.8962, 0.8707], ["O", 0.9008, 0.1852, 0.2825], ["Ti", 0.7799, 0.8907, 0.499], ["Ti", 0.3656, 0.8554, 0.2906], ["O", 0.1972, 0.9862, 0.8776], ["N", 0.2677, 0.7725, 0.1764], ["Ti", 0.9878, 0.9965, 0.048], ["O", 0.3325, 0.6421, 0.5353], ["O", 0.9702, 0.2477, 0.5025], ["O", 0.8757, 0.4098, 0.7896], ["O", 0.0621, 0.1143, 0.6917], ["O", 0.1069, 0.6517, 0.5624], ["N", 0.0739, 0.7079, 0.3189], ["Ti", 0.1162, 0.7147, 0.1438], ["Hf", 0.5977, 0.6799, 0.3118], ["Ti", 0.3531, 0.0389, 0.8876], ["O", 0.4218, 0.4245, 0.0708], ["Hf", 0.1049, 0.8453, 0.4911], ["Ti", 0.788, 0.2361, 0.1295], ["O", 0.0932, 0.0604, 0.1517], ["Hf", 0.3782, 0.6258, 0.1121], ["Ti", 0.3807, 0.5002, 0.4321], ["Ti", 0.7685, 0.9038, 0.7659], ["O", 0.1542, 0.1868, 0.357], ["O", 0.4739, 0.7882, 0.4077], ["O", 0.2625, 0.5569, 0.8021], ["Ti", 0.7983, 0.5349, 0.162], ["N", 0.0965, 0.4166, 0.6541], ["O", 0.3923, 0.3314, 0.8265], ["N", 0.5297, 0.6276, 0.7032], ["N", 0.207, 0.4498, 0.4406], ["Ti", 0.449, 0.552, 0.8282], ["Ti", 0.0632, 0.9721, 0.7755], ["O", 0.9206, 0.9223, 0.2371], ["Ti", 0.1369, 0.3118, 0.519], ["O", 0.5593, 0.5802, 0.4714], ["N", 0.6399, 0.0182, 0.7542], ["N", 0.2472, 0.933, 0.3988], ["Ti", 0.9667, 0.2585, 0.8643], ["Hf", 0.8807, 0.7251, 0.9644], ["O", 0.8501, 0.188, 0.73], ["Hf", 0.5706, 0.8079, 0.9945], ["Ti", 0.8794, 0.3414, 0.3823], ["Ti", 0.4738, 0.72, 0.5703], ["Ti", 0.5097, 0.1245, 0.1464], ["O", 0.588, 0.9833, 0.0807], ["Ti", 0.9238, 0.1053, 0.5878], ["N", 0.5712, 0.2688, 0.6194], ["N", 0.5145, 0.7522, 0.1667], ["Ti", 0.6837, 0.1809, 0.7302], ["Ti", 0.0793, 0.5704, 0.4216], ["Ti", 0.0286, 0.0844, 0.3048], ["O", 0.02, 0.615, 0.8978], ["Ti", 0.5, 0.9953, 0.6472], ["O", 0.7532, 0.8102, 0.0786], ["N", 0.8503, 0.2919, 0.9871], ["O", 0.0374, 0.8296, 0.043], ["O", 0.3961, 0.1002, 0.7343], ["O", 0.6517, 0.1099, 0.2683], ["N", 0.7144, 0.7607, 0.8499], ["N", 0.7218, 0.3341, 0.4329], ["N", 0.7552, 0.0733, 0.5211], ["N", 0.6829, 0.808, 0.6133], ["N", 0.9398, 0.4825, 0.4598], ["O", 0.0942, 0.3562, 0.9121], ["N", 0.4526, 0.6632, 0.9469], ["O", 0.4437, 0.9132, 0.9073], ["O", 0.1913, 0.5725, 0.068], ["Ti", 0.501, 0.316, 0.9609], ["N", 0.7168, 0.8461, 0.3487], ["O", 0.5812, 0.4576, 0.8888], ["Ti", 0.8963, 0.7592, 0.2987], ["O", 0.4177, 0.8602, 0.6477], ["O", 0.8317, 0.071, 0.0866], ["O", 0.8933, 0.9427, 0.6525], ["O", 0.6433, 0.251, 0.869], ["O", 0.0093, 0.008, 0.4577], ["O", 0.4183, 0.2279, 0.2543], ["O", 0.4766, 0.0675, 0.4933], ["O", 0.782, 0.6323, 0.3066], ["O", 0.7348, 0.4958, 0.6287], ["O", 0.6295, 0.5059, 0.2116], ["O", 0.9319, 0.6565, 0.1433], ["O", 0.4195, 0.1555, 0.0006], ["Ti", 0.4976, 0.3927, 0.2246], ["Ti", 0.9151, 0.5003, 0.6451], ["O", 0.0027, 0.1071, 0.9228], ["N", 0.4037, 0.5404, 0.2769], ["O", 0.4111, 0.0081, 0.2457], ["N", 0.6116, 0.2738, 0.1065], ["Ti", 0.2182, 0.5331, 0.6381], ["O", 0.3714, 0.435, 0.6192], ["Ti", 0.1403, 0.5146, 0.9172], ["Ti", 0.4011, 0.2786, 0.6699], ["Ti", 0.701, 0.6663, 0.7044], ["Hf", 0.3191, 0.1078, 0.3848], ["N", 0.7835, 0.5518, 0.997], ["O", 0.9199, 0.7928, 0.464], ["O", 0.1323, 0.8767, 0.6628], ["O", 0.8862, 0.6468, 0.6975], ["Hf", 0.6289, 0.1664, 0.4401], ["O", 0.4891, 0.3686, 0.4074], ["O", 0.8547, 0.387, 0.2136], ["Ti", 0.6189, 0.423, 0.5331], ["Ti", 0.754, 0.4147, 0.9059], ["O", 0.282, 0.2206, 0.5477]]}, "run_times": ["r²SCAN and HSE06 on the channel's crystal in our DFT code (8 atoms): 26 s on 16 vCPUs (Intel Xeon).", "melt and quench of the insulator on the channel with PET-MAD, 10 runs (225 atoms): 526 to 1,577 s each on 16 vCPUs (AMD EPYC, Intel Xeon).", "r²SCAN relaxation of the stack in our DFT code, 10 runs (225 atoms): 147 to 500 s each on 16 vCPUs (Intel Xeon).", "melt, quench and vibrations of the glass with PET-MAD, on its energy's gradient, 6 runs (107 atoms): 3,685 to 4,934 s each on 4 vCPUs (AMD EPYC).", "r²SCAN relaxation of the glass in our DFT code, 5 runs (107 atoms): 174 to 924 s each on 16 vCPUs (AMD EPYC, Intel Xeon).", "levels of the glass in our DFT code, once with HSE06 and twice with dielectric-dependent PBE0, 5 runs (107 atoms): 332 to 350 s each on 16 vCPUs (AMD EPYC).", "r²SCAN relaxation of the glass in our DFT code, with no result: 297 s on 16 vCPUs (AMD EPYC)."]}